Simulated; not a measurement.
{"formula": "InO", "space_group": "I4/mmm", "property": "effective masses", "method": {"name": "r²SCAN without spin–orbit coupling or phonons, as the bare bands' conductivity masses, averaged over each edge's carriers at 300 K", "program": "The DFT code and BoltzTraP2 26.3.1", "known_error": "In our tests against HSE06 with spin–orbit coupling, r²SCAN's mean masses were 8% off for the electrons of 12 semiconductors and 13% off for the holes of nine, which were mostly too light."}, "notes": ["A carrier's mass is the harmonic mean over directions.", "The distance to the next band is the least at one k-point, among the states within 0.1 eV of the edge.", "Coordinates of k are in the reciprocal axes of the conventional cell.", "The remaining notes are on the crystal's structure and ground state.", "The gap of an oxide of Zn, Cd, In or tetravalent Sn in r²SCAN is often half the real one."], "values": {"electron_mass_mₑ": 0.16, "electron_masses_by_direction_mₑ": {"in the ab plane": 0.27, "along c": 0.087}, "electron_density_of_states_mass_mₑ": 0.18, "effective_density_of_conduction_states_at_300_K_per_cm3": 1.9e+18, "conduction_bottom_at": "zone-boundary point k = (0, 0, 1)", "distance_to_the_next_conduction_band_eV": 3.69, "hole_mass_mₑ": 0.34, "hole_masses_by_direction_mₑ": {"in the ab plane": 4.9, "along c": 0.12}, "hole_density_of_states_mass_mₑ": 1.4, "effective_density_of_valence_states_at_300_K_per_cm3": 4.4e+19, "valence_top_at": "zone-boundary point k = (0, 0, 1)", "distance_to_the_next_valence_band_eV": 1.48}, "structure": {"cell": {"a": 3.914, "c": 9.507}, "sites": [["In", "4e", 0, 0, 0.1458], ["O", "4d", 0, 0.5, 0.25]], "relaxed_in": "r²SCAN", "starting_structure": "a calculated one from the Alexandria database"}, "ground_state": {"method": "r²SCAN", "program": "dft", "energy_above_hull_meV_per_atom": 0, "magnetic_order": "none"}, "run_times": {"this_property": ["r²SCAN single point with band energies, 6 runs (4 atoms, 128 k-points): from 2 s (bands at 89 k-points) to 10 s (bands at 320 k-points) on 4 vCPUs, summing to 39 s.", "BoltzTraP2, band interpolation and Boltzmann transport (4 atoms, 2 bands, 674 irreducible k-points): 65 s on 4 vCPUs (AMD EPYC).", "Together these used 6.9 vCPU-minutes."]}}